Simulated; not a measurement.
{"formula": "K3LaCe2Se6", "space_group": "C2/m", "property": "Bader charges", "method": {"name": "r²SCAN+rVV10, with Bader's analysis of the density", "program": "our DFT code", "known_error": "In our tests on over 100 crystals, our DFT code's and VASP's mean charges of an element differed by 0.01 e in the median, and by about 0.3 e at most, in perchlorates, where our DFT code's match a calculation with all the electrons."}, "notes": ["A Bader charge is not an oxidation state: in a salt it's usually smaller, and in an alloy it also counts how the atoms share the space.", "Our own script averages the atoms' charges, and gives any maximum of the density on a bond between two like atoms of a non-metal or metalloid to those atoms.", "The remaining notes are on the crystal's structure and ground state.", "r²SCAN leaves the 4f electron of trivalent Ce at the Fermi level, which can make an insulator a metal. A partly filled 4f shell has several states in r²SCAN, and a calculation can end in one that is up to 0.1 eV per atom above the lowest.", "r²SCAN+rVV10 can choose the wrong magnetic order, or give one to a crystal that really has none."], "caution": "The crystal's structure or ground state is in some doubt; see the notes after the results.", "values": {"mean_charges_e": {"K": 0.8, "La": 1.85, "Ce": 1.82, "Se": -1.32}, "mean_basin_volumes_Å3": {"K": 21.8, "La": 22.3, "Ce": 21.6, "Se": 40.9}}, "structure": {"cell": {"a": 7.592, "b": 13.15, "c": 7.953, "beta": 108.56}, "sites": [["K", "2a", 0, 0, 0], ["K", "4g", 0, 0.3335, 0], ["La", "2d", 0, 0.5, 0.5], ["Ce", "4h", 0, 0.1666, 0.5], ["Se", "4i", 0.2357, 0, 0.7145], ["Se", "8j", 0.2394, 0.332, 0.7144]], "relaxed_in": "r²SCAN+rVV10", "starting_structure": "a calculated one from the Alexandria database"}, "ground_state": {"method": "r²SCAN+rVV10", "program": "our DFT code", "energy_above_hull_meV_per_atom": 0, "magnetic_order": "antiferromagnetic", "kind_of_order_is_decided_in_this_method": false}, "notes_on_the_results": {"notes": ["The remaining notes are on the crystal's structure and ground state.", "The magnetic order is undecided, since the lowest states are too close to rank with confidence.", "The gap depends on the order: in r²SCAN+rVV10 and on the same k-points, another state, with a net moment of 2.0 μB per formula unit, has a gap that is 0.11 eV narrower.", "Beside the open 4f shell of trivalent Ce, the gap in r²SCAN+rVV10 usually opens at the 4f levels, and one of this size was typically a third of HSE06's in our tests."]}, "run_times": {"this_property": ["Our DFT code, r²SCAN+rVV10 single point with Bader charges (12 atoms, 108 k-points, spin-polarised): 1.9 min on 16 vCPUs (Intel Xeon)."]}}